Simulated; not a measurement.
{"formula": "ScPd2Al", "space_group": "Fm-3m", "property": "phonon spectrum", "method": {"name": "harmonic phonons by finite displacements in r²SCAN", "program": "The DFT code for the forces and phonopy 4.13 for the interpolation, with our own scripts for the force constants and sums", "known_error": "In our tests on crystals that r²SCAN makes metals without moments, the entropy at 298 K was typically 2% from the measured one and at worst 13% too low (13 crystals), the highest optical frequency at Γ, without any longitudinal shift, typically 4% and at worst 14% (14), and the zone's boundary wasn't tested."}, "notes": ["The force constants are from frozen waves at 6 distinct wavevectors, on a superlattice that is at least 12 Å across.", "The electrons are smeared by 0.15 eV, which weakens any anomaly that comes from the Fermi surface.", "The sums over the modes are given whether or not the crystal survives to each temperature, and leave out anharmonicity, thermal expansion and the electrons' part.", "The k-points can move a metal's low modes far: in our tests a denser mesh raised one by half in one metal, and made a large imaginary one real in another.", "An instability that the Fermi surface causes between the calculated wavevectors could be missed, as could a weak one to a uniform strain.", "The Debye temperature is that of a Debye spectrum with the same mean frequency, and can lie far from the usual one, which rests on the sound waves.", "A negative frequency is an imaginary one.", "Wavevectors q are in the reciprocal axes of the conventional cell."], "caution": "Some of these results are doubtful; see the notes after them.", "values": {"has_imaginary_modes": false, "highest_frequency_cm-1": 309, "optical_frequencies_at_gamma_cm-1": [100, 100, 100, 204, 204, 204, 270, 270, 270], "frequencies_at_zone_boundary_cm-1": {"L": [42, 42, 89, 89, 101, 109, 232, 232, 234, 234, 246, 249], "X": [83, 83, 97, 100, 100, 135, 171, 198, 198, 259, 259, 309]}, "dispersion_cm-1": {"(ζ, 0, 0)": {"ζ = 0": [0, 0, 0, 100, 100, 100, 204, 204, 204, 270, 270, 270], "ζ = 1/4*": [34, 34, 51, 92, 102, 102, 202, 202, 218, 259, 268, 268], "ζ = 1/2": [60, 60, 82, 89, 105, 105, 198, 198, 227, 257, 264, 264], "ζ = 3/4*": [76, 76, 89, 104, 104, 121, 190, 197, 197, 260, 260, 294], "ζ = 1": [83, 83, 97, 100, 100, 135, 171, 198, 198, 259, 259, 309]}, "(ζ, ζ, 0)": {"ζ = 0": [0, 0, 0, 100, 100, 100, 204, 204, 204, 270, 270, 270], "ζ = 1/4*": [-19, 45, 77, 93, 97, 105, 199, 210, 222, 254, 261, 268], "ζ = 1/2": [27, 72, 86, 98, 98, 108, 191, 225, 231, 238, 261, 275], "ζ = 3/4*": [68, 90, 91, 94, 100, 121, 180, 208, 212, 252, 267, 297], "ζ = 1": [83, 83, 97, 100, 100, 135, 171, 198, 198, 259, 259, 309]}, "(ζ, ζ, ζ)": {"ζ = 0": [0, 0, 0, 100, 100, 100, 204, 204, 204, 270, 270, 270], "ζ = 1/8*": [13, 13, 56, 99, 99, 100, 205, 205, 210, 264, 267, 267], "ζ = 1/4*": [27, 27, 85, 94, 94, 106, 209, 209, 225, 254, 259, 259], "ζ = 3/8*": [38, 38, 90, 90, 95, 110, 219, 219, 240, 247, 247, 249], "ζ = 1/2": [42, 42, 89, 89, 101, 109, 232, 232, 234, 234, 246, 249]}}, "density_of_states": {"bin_width_cm-1": 20, "percent_of_modes": [1, 2, 5, 8, 22, 11, 1, 0, 0, 7, 10, 8, 9, 11, 3, 0]}, "mean_frequency_cm-1": 161, "mean_frequency_by_element_cm-1": {"Sc": 222, "Pd": 95, "Al": 232}, "debye_temperature_of_the_mean_frequency_K": 308, "widest_gap_cm-1": 36, "branch_groups": [{"branches": 6, "range_cm-1": [0, 135], "kinetic_energy_percent": {"Pd": 94}}, {"branches": 6, "range_cm-1": [171, 309], "kinetic_energy_percent": {"Al": 49, "Sc": 45}}], "zero_point_energy_meV_per_atom": 29.9, "vibrational_free_energy_meV_per_atom": {"50 K": 29, "100 K": 24, "200 K": 3, "298 K": -30, "600 K": -172, "1000 K": -419}, "vibrational_entropy_J_per_K_mol_atoms": {"50 K": 5.0, "100 K": 13.5, "200 K": 26.9, "298 K": 36.0, "600 K": 52.9, "1000 K": 65.5}, "isochoric_heat_capacity_J_per_K_mol_atoms": {"50 K": 8.5, "100 K": 16.2, "200 K": 21.9, "298 K": 23.5, "600 K": 24.6, "1000 K": 24.8}, "isochoric_specific_heat_at_298_K_J_per_g_K": 0.33, "mean_on_site_force_constant_N_per_m": {"Sc": 140, "Pd": 66, "Al": 88}, "rms_displacement_along_one_axis_at_298_K_Å": null, "rms_displacement_along_one_axis_at_0_K_Å": null}, "structure": {"cell": {"a": 6.342}, "sites": [["Sc", "4a", 0, 0, 0], ["Pd", "8c", 0.25, 0.25, 0.25], ["Al", "4b", 0.5, 0.5, 0.5]], "relaxed_in": "r²SCAN", "starting_structure": "a calculated one from the Materials Project"}, "ground_state": {"method": "r²SCAN", "program": "dft", "energy_above_hull_meV_per_atom": 0, "magnetic_order": "none"}, "notes_on_the_results": {"notes": ["No mode is imaginary at the wavevectors that were calculated. Between them the interpolation dips to 19i cm⁻¹ in a few modes, which is probably its own error. Calculated directly at q = (1/3, 1/3, 0), where it gave 18i, the lowest mode is 36 cm⁻¹.", "The zone's boundary is listed only where a wave doubles the cell. The softest mode there has 90% of its kinetic energy on Pd, and moves the atoms mostly across the wavevector. Pd moves furthest.", "The displacements are unsettled and may be far off, and the sums at 50 to 200 K are less sure than the rest, since they rest on the longest waves, which the interpolation makes too soft.", "The dispersion's lines are in the reciprocal axes of the conventional cell, and run from Γ up to the wave that doubles the primitive cell. A point with * is interpolated, which is least sure for the lowest branches, and can make a real mode imaginary. Here the interpolation may well make the lowest modes too soft.", "The remaining notes are on the crystal's structure and ground state.", "Learned potentials relaxed some other structures of this formula and put them higher, and DFT didn't calculate them, so one may still be lower."]}, "run_times": {"this_property": ["r²SCAN single point (4 atoms, 3,456 k-points): 17 s on 4 vCPUs (Intel Xeon).", "r²SCAN single point, 14 runs: from 38 s (4 atoms, 3,456 k-points) to 4.3 min (16 atoms, 864 k-points) on 16 vCPUs (Intel Xeon), summing to 28 min.", "phonopy, phonon spectrum and thermal properties from given force constants (4 atoms): 1 s on 4 vCPUs (AMD EPYC).", "phonopy, phonon density of states from given force constants (4 atoms): 2 s on 4 vCPUs (AMD EPYC).", "phonopy, phonon dispersion from given force constants (4 atoms): 1 s on 4 vCPUs (AMD EPYC).", "Together these used 7.6 vCPU-hours."]}}